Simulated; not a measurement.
{"series": "Scattering at the faces of NiSi (MnP type), with one adsorbed N in the cell", "what_changes": "the face", "about": "These values are gathered from the members' own records, and the series may have further members that aren't given here. A pair of members is compared in the methods that have both. The methods disagree on it if two put it in opposite orders, each by more than any stated margin, and it's otherwise too close to tell if one is within that margin. Signs are counted likewise. A percentage is null where the mean size is within the margin. Agreement between methods doesn't show that they're right.", "quantities": [{"quantity": "the defect's cross-section, in Å²", "methods_and_checks": ["Plane-wave PAW DFT in the DFT code gave the probabilities with which the face reflects each Bloch state at the Fermi level of a half-infinite crystal into each other one. Boltzmann's equation then gave what that costs a current along the face, with the crystal's own band velocities and one mean free path for all states. Nothing is fitted. Structures were relaxed in r²SCAN (with rVV10 under a sheet), in cells about 1 nm wide, but for steps and ordered layers. A learned potential first relaxed any defects and roughness, and annealed or melted any cover that was laid at random, which may have ordered. All methods share those structures. Faces and their endings were chosen by their geometry, and not by their energies. drift_lost is 0 for a face that keeps every electron's velocity along it, and 1 for a diffuse one, and it passes 1 where electrons are turned back. One minus it is the specularity that gives a thick film the same resistivity under Fuchs' boundary condition on this crystal's own Fermi surface. That isn't the one that the free-electron formula would fit, nor the share that keeps its wavevector. The added resistivity times the thickness is for one such face on a film that is much thicker than the mean free path, and doesn't depend on that path. Both are means over the current's directions in the face, unless one is named. A point defect's cross-section is the rise in drift_lost over the flat bare face's, times the area for each defect. The atoms are frozen. Left out are roughness on scales beyond the cell, any conduction by surface states or by a covering layer itself, collisions while an electron lingers at the face, and a thin film's own quantised bands. This method missed its lab check. The main method differed from 14 measured rises in resistivity of thin single-crystal films, of 6 elemental metals, by a factor of 1.8 on average (all too low), with a guessed roughness or cover and the other face diffuse. In the one magnet it was over fourfold too low. It differed from 12 measured effects of covering or roughening a face by a factor of 2.0 on average, and on differences between one metal's covers did hardly better than predicting none. Nearly all of those measurements are from one laboratory. No compound has a firm check. Earlier calculations of scattering at faces missed too. For adsorbates in eight small cells, a cutoff of 570 eV, a thicker slab and a denser self-consistent mesh each moved drift_lost by at most 1.5%, four times the summed k-points by at most 3% (but one bare face's by 7%), and a deeper and finer relaxation by at most 6%. Cells 1.5 times as wide moved it by at most 3% for four rough faces and by +13% for an oxidised one, and raised four lone adsorbates' cross-sections by 0 to 23%. A smearing of 0.2 eV can itself change a face's reflections. Quantum wave packets, in tight-binding models fitted to DFT, were run on wide unrelaxed films 4 to 10 nm thick, with a lifetime of 15 fs. Their rise over the bulk's resistivity was the following multiple of this model's for the same finite film: 1.07 to 1.4 for rough Cu(111) and Cu(100), 1.4 to 1.6 for rough Rh(111), 1.6 to 2.4 for rough Mo(100), 0.8 to 0.9 for flat Cu(111), 1.2 to 1.3 for flat Rh(111), and 1.6 to 1.9 for flat Mo(100). On flat Cu(100) they gave a rise of 2 to 4%, where this model gives under 0.5%."], "members": [{"member": "NiSi(001), ending in Si that lies 0.59 Å above the next layer, of Ni", "note": "It has one in each 103 Å². In this cell the flat bare face is reconstructed, with its outermost atoms 0.31 Å rms off the crystal's period. It may differ in another cell or when warm. Its own record has a further doubt.", "r²SCAN": 30.0, "PBEsol": 28.9, "LAK": 29.9}, {"member": "NiSi(010)", "note": "It has one in each 114 Å².", "r²SCAN": 39.2, "PBEsol": 38.4, "LAK": 38.6}], "agreement": {"margin": 1.5, "all methods": {"on_each_member's_sign": {"agree": 2, "disagree": 0}, "on_each_pair's_order": {"agree": 1, "disagree": 0}}, "PBEsol against r²SCAN": {"on_each_member's_sign": {"agree": 2, "disagree": 0}, "on_each_pair's_order": {"agree": 1, "disagree": 0}, "mean_difference": -0.95, "mean_absolute_difference_as_percent_of_the_mean_size": 2.7, "mean_absolute_difference_in_changes_between_members_as_percent_of_their_mean_size": 3.3}, "LAK against r²SCAN": {"on_each_member's_sign": {"agree": 2, "disagree": 0}, "on_each_pair's_order": {"agree": 1, "disagree": 0}, "mean_difference": -0.35, "mean_absolute_difference_as_percent_of_the_mean_size": 1.0, "mean_absolute_difference_in_changes_between_members_as_percent_of_their_mean_size": 5.4}}}, {"quantity": "the rise in resistivity times thickness for one defect on each nm², in µΩ cm nm", "methods_and_checks": ["Plane-wave PAW DFT in the DFT code gave the probabilities with which the face reflects each Bloch state at the Fermi level of a half-infinite crystal into each other one. Boltzmann's equation then gave what that costs a current along the face, with the crystal's own band velocities and one mean free path for all states. Nothing is fitted. Structures were relaxed in r²SCAN (with rVV10 under a sheet), in cells about 1 nm wide, but for steps and ordered layers. A learned potential first relaxed any defects and roughness, and annealed or melted any cover that was laid at random, which may have ordered. All methods share those structures. Faces and their endings were chosen by their geometry, and not by their energies. drift_lost is 0 for a face that keeps every electron's velocity along it, and 1 for a diffuse one, and it passes 1 where electrons are turned back. One minus it is the specularity that gives a thick film the same resistivity under Fuchs' boundary condition on this crystal's own Fermi surface. That isn't the one that the free-electron formula would fit, nor the share that keeps its wavevector. The added resistivity times the thickness is for one such face on a film that is much thicker than the mean free path, and doesn't depend on that path. Both are means over the current's directions in the face, unless one is named. A point defect's cross-section is the rise in drift_lost over the flat bare face's, times the area for each defect. The atoms are frozen. Left out are roughness on scales beyond the cell, any conduction by surface states or by a covering layer itself, collisions while an electron lingers at the face, and a thin film's own quantised bands. This method missed its lab check. The main method differed from 14 measured rises in resistivity of thin single-crystal films, of 6 elemental metals, by a factor of 1.8 on average (all too low), with a guessed roughness or cover and the other face diffuse. In the one magnet it was over fourfold too low. It differed from 12 measured effects of covering or roughening a face by a factor of 2.0 on average, and on differences between one metal's covers did hardly better than predicting none. Nearly all of those measurements are from one laboratory. No compound has a firm check. Earlier calculations of scattering at faces missed too. For adsorbates in eight small cells, a cutoff of 570 eV, a thicker slab and a denser self-consistent mesh each moved drift_lost by at most 1.5%, four times the summed k-points by at most 3% (but one bare face's by 7%), and a deeper and finer relaxation by at most 6%. Cells 1.5 times as wide moved it by at most 3% for four rough faces and by +13% for an oxidised one, and raised four lone adsorbates' cross-sections by 0 to 23%. A smearing of 0.2 eV can itself change a face's reflections. Quantum wave packets, in tight-binding models fitted to DFT, were run on wide unrelaxed films 4 to 10 nm thick, with a lifetime of 15 fs. Their rise over the bulk's resistivity was the following multiple of this model's for the same finite film: 1.07 to 1.4 for rough Cu(111) and Cu(100), 1.4 to 1.6 for rough Rh(111), 1.6 to 2.4 for rough Mo(100), 0.8 to 0.9 for flat Cu(111), 1.2 to 1.3 for flat Rh(111), and 1.6 to 1.9 for flat Mo(100). On flat Cu(100) they gave a rise of 2 to 4%, where this model gives under 0.5%."], "members": [{"member": "NiSi(001), ending in Si that lies 0.59 Å above the next layer, of Ni", "note": "It has one in each 103 Å². In this cell the flat bare face is reconstructed, with its outermost atoms 0.31 Å rms off the crystal's period. It may differ in another cell or when warm. Its own record has a further doubt.", "r²SCAN": 5.31, "PBEsol": 5.02, "LAK": 5.36}, {"member": "NiSi(010)", "note": "It has one in each 114 Å².", "r²SCAN": 8.5, "PBEsol": 8.36, "LAK": 8.39}], "agreement": {"margin": 0.2, "all methods": {"on_each_member's_sign": {"agree": 2, "disagree": 0}, "on_each_pair's_order": {"agree": 1, "disagree": 0}}, "PBEsol against r²SCAN": {"on_each_member's_sign": {"agree": 2, "disagree": 0}, "on_each_pair's_order": {"agree": 1, "disagree": 0}, "mean_difference": -0.215, "mean_absolute_difference_as_percent_of_the_mean_size": 3.1, "mean_absolute_difference_in_changes_between_members_as_percent_of_their_mean_size": 4.7}, "LAK against r²SCAN": {"on_each_member's_sign": {"agree": 2, "disagree": 0}, "on_each_pair's_order": {"agree": 1, "disagree": 0}, "mean_difference": -0.03, "mean_absolute_difference_as_percent_of_the_mean_size": 1.2, "mean_absolute_difference_in_changes_between_members_as_percent_of_their_mean_size": 5.0}}}]}